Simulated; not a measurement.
{"formula": "CsMnP", "space_group": "P4/nmm", "property": "lattice thermal conductivity", "of": {"temperature_K": 600}, "method": {"name": "the phonons' Boltzmann equation with three-phonon, four-phonon and isotope scattering but none by spins, and wave-like tunnelling between branches, on forces from r²SCAN+rVV10", "program": "The DFT code, phono3py 4.13 and FourPhonon 1.3, with our own scripts for the force constants", "known_error": "In our test of r²SCAN+rVV10 near 300 K on 14 crystals of layers or chains, and none of molecules, it was typically a factor of 1.4 from the measured value, and mostly too high. None of those was a metal or a magnet, or held hydrogen."}, "notes": ["The conductivity is a mean over directions, for the perfect lattice as it is at 0 K, whether or not that survives to this temperature.", "The force constants were fitted to the forces in 28 randomly displaced supercells, with Born charges found by perturbation theory with PBEsol+U, on the crystal as relaxed in that, with a U of 3.9 eV on Mn.", "Across weak bonds the value is the least sure: in three layered crystals, other random supercells moved it by 11 to 24%, and the ratio of the best direction to the worst by up to 37%.", "The strongest bonds set the cubic forces' share, which says little of a loosely held atom.", "The carriers' medians are weighted by the heat that each mode carries, and that of the free path needn't be the product of the other two. These medians follow whichever modes still carry the heat, so more scattering can raise them.", "The carriers' speed along a direction is only its part that way, and the figures that name no direction are of the mean.", "Branches are counted from the lowest at each wavevector.", "The phonons' mesh has 2,023 wavevectors, and a listed mode's share of the heat is that of all its equivalent wavevectors together. The modes nearest Γ also stand for the longer waves that the mesh misses, so their shares, and those of the lowest frequencies, depend on the mesh. The four-phonon rates are sampled at random, so the lifetime and share of a mode that is scattered mostly that way can be far off.", "Tunnelling between branches is in the conductivity, and is left out of the shares of the heat and of the medians.", "The heat capacity and the diffusivity too are the vibrations' alone.", "Wavevectors q are in the reciprocal axes of the conventional cell.", "The remaining notes are on the crystal's structure and ground state.", "Without a U, the gap in r²SCAN+rVV10 of a compound with moments on an open d shell can be several times too narrow.", "r²SCAN+rVV10 can choose the wrong magnetic order, or give one to a crystal that really has none."], "values": {"conductivity_W_per_m_K": 1.7, "conductivity_by_axis_W_per_m_K": {"a": 2.2, "b": 2.2, "c": 0.57}, "isotopically_pure_conductivity_W_per_m_K": 1.7, "conductivity_in_100_nm_grains_W_per_m_K": 1.4, "conductivity_by_axis_within_one_100_nm_grain_W_per_m_K": {"a": 1.8, "b": 1.8, "c": 0.46}, "frequency_below_which_heat_is_carried_in_100_nm_grains_cm-1": {"50%": 48, "90%": 159}, "percent_of_heat_by_the_lowest_three_branches_in_100_nm_grains": 62, "lattice_thermal_diffusivity_mm2_per_s": 1.1, "isochoric_heat_capacity_MJ_per_m3_K": 1.55, "heat_carriers": {"median_free_path_nm": 16, "median_speed_km_per_s": 1.7, "median_lifetime_ps": 7.9, "percent_of_heat_capacity_that_carries_half_the_heat": 2.3}, "heat_carriers_along_the_best_direction": {"median_speed_km_per_s": 1.3, "median_lifetime_ps": 7.7, "percent_of_heat_capacity_that_carries_half_the_heat": 1.6}, "heat_carriers_along_the_worst_direction": {"median_speed_km_per_s": 0.89, "median_lifetime_ps": 9.2, "percent_of_heat_capacity_that_carries_half_the_heat": 0.77}, "frequency_below_which_heat_is_carried_cm-1": {"50%": 42, "90%": 154}, "percent_of_heat_by_frequency_cm-1": {"0 to 20": 12, "20 to 40": 33, "40 to 60": 23, "60 to 80": 9, "80 to 100": 2, "100 to 120": 4, "120 to 140": 3, "140 to 160": 6, "160 to 180": 4, "over 180": 4}, "percent_of_heat_by_branch": {"1": 26, "2": 20, "3": 22, "4": 2, "5": 5, "6": 3, "7 to 18": 22}, "modes_that_carry_the_most_heat": [{"branch": 3, "at": "q = (1/17, 0, 0)", "equivalent_wavevectors": 4, "frequency_cm-1": 18, "speed_km_per_s": 3.9, "lifetime_ps": 45, "percent_of_heat": 3.7}, {"branch": 2, "at": "q = (1/17, 0, 0)", "equivalent_wavevectors": 4, "frequency_cm-1": 12, "speed_km_per_s": 2.6, "lifetime_ps": 55, "percent_of_heat": 2.1}, {"branch": 3, "at": "q = (1/17, 1/17, 0)", "equivalent_wavevectors": 4, "frequency_cm-1": 25, "speed_km_per_s": 3.7, "lifetime_ps": 27, "percent_of_heat": 1.8}, {"branch": 3, "at": "q = (1/17, 0, 1/7)", "equivalent_wavevectors": 8, "frequency_cm-1": 23, "speed_km_per_s": 3.5, "lifetime_ps": 13, "percent_of_heat": 1.7}, {"branch": 2, "at": "q = (2/17, 1/17, 1/7)", "equivalent_wavevectors": 16, "frequency_cm-1": 29, "speed_km_per_s": 2.2, "lifetime_ps": 21, "percent_of_heat": 1.6}, {"branch": 3, "at": "q = (2/17, 1/17, 0)", "equivalent_wavevectors": 8, "frequency_cm-1": 39, "speed_km_per_s": 3.3, "lifetime_ps": 18, "percent_of_heat": 1.6}, {"branch": 3, "at": "q = (1/17, 1/17, 1/7)", "equivalent_wavevectors": 8, "frequency_cm-1": 29, "speed_km_per_s": 3.4, "lifetime_ps": 14, "percent_of_heat": 1.5}, {"branch": 3, "at": "q = (2/17, 1/17, 1/7)", "equivalent_wavevectors": 16, "frequency_cm-1": 41, "speed_km_per_s": 3.1, "lifetime_ps": 8.9, "percent_of_heat": 1.4}], "heat_capacity_weighted_anharmonic_linewidth_percent_of_frequency": 2.7, "cubic_forces_at_classical_thermal_displacements_percent_of_harmonic": 29, "four_phonon_percent_of_heat_carrying_phonons_scattering": 19, "tunnelling_percent_of_conductivity": 4}, "structure": {"origin_choice": 2, "cell": {"a": 4.222, "c": 8.854}, "sites": [["Cs", "2c", 0.25, 0.25, 0.3483], ["Mn", "2a", 0.75, 0.25, 0], ["P", "2c", 0.25, 0.25, 0.8519]], "relaxed_in": "r²SCAN+rVV10", "starting_structure": "a measured one from the Crystallography Open Database"}, "ground_state": {"method": "r²SCAN+rVV10", "program": "dft", "energy_above_hull_meV_per_atom": 0, "magnetic_order": "antiferromagnetic"}, "notes_on_the_results": {"notes": ["The forces are those of the antiferromagnetic state that was calculated, at 0 K. Its spins then have less symmetry than the crystal, so the fit averages the force constants over their domains, and misses the harmonic forces by 0.7%. Heat that the spins carry is left out, and so is their scattering of phonons. That scattering would lower the lattice's part, above all where the spins are disordered. In our test at 300 K, MnF₂, MnO and MnTe, and NiO and Fe₂O₃ with a U, came out at 0.7 to 1.4 times their measured conductivities, but Cr₂O₃ at 3.4 times.", "The conductivity would be 32% higher without four-phonon scattering, and 6% lower in the relaxation-time approximation.", "Our own correction for the longest sound waves, which phono3py's mesh samples poorly, gives 7% of the conductivity.", "The grains' walls are taken to scatter every phonon. The conductivity in grains includes 0.06 W/(m K) of tunnelling, which was calculated again with the walls' scattering added to the modes' widths. The values by axis within one grain include tunnelling.", "Tunnelling isn't calculated again for the mean values without four-phonon scattering and with one isotope of each element, but is held at 0.06 W/(m K).", "By the fitted force constants, the lowest optical mode at Γ is 63 cm⁻¹, moving the atoms mostly perpendicular to c, with 99% of its kinetic energy on Cs; and the lowest mode of the waves that double the cell, at Z, is 29 cm⁻¹, moving the atoms mostly perpendicular to c, with 53% of its kinetic energy on Cs, 31% on Mn and 16% on P. Under 40 cm⁻¹ the fit can be off by tens of cm⁻¹, and can hide a weak instability. A mode can be low because its atoms are heavy, so these shares needn't show which atom is held most loosely.", "A separate calculation of its harmonic spectrum, by frozen waves, found no imaginary mode at its own wavevectors."]}, "run_times": {"this_property": ["Drawing of randomly displaced supercells: 2 s on 4 vCPUs (AMD EPYC).", "r²SCAN+rVV10 single point, 32 runs (spin-polarised): from 39 s (72 atoms, 6 k-points) to 2.8 min (120 atoms, 9 k-points) on 16 vCPUs (AMD EPYC), summing to 40 min.", "PBEsol+U single point (24 atoms, 32 k-points, spin-polarised): 20 s on 4 vCPUs (AMD EPYC).", "PBEsol+U single point (24 atoms, 72 k-points, spin-polarised): 14 s on 16 vCPUs (AMD EPYC).", "PBEsol+U relaxation (24 atoms, 32 k-points, spin-polarised, 6 steps): 17 s on 16 vCPUs (AMD EPYC).", "PBEsol+U single point with band energies, 2 runs (24 atoms, 72 k-points, spin-polarised): 14 s (bands at 6 k-points) and 28 s (bands at 34 k-points) on 16 vCPUs (AMD EPYC).", "PBEsol+U DFPT permittivity and Born charges with their ground state (24 atoms, 49 k-points, further k-points of its own for the field's response, spin-polarised): 97 s on 16 vCPUs (AMD EPYC).", "phono3py and FourPhonon, phonon Boltzmann transport with three-phonon scattering and randomly sampled four-phonon processes, after a fit of force constants to given forces (6 atoms, 2,023 three-phonon q-points): 4.9 min on 16 vCPUs (AMD EPYC).", "Together these used 13 vCPU-hours."]}}